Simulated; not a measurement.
{"formula": "ZnMn2O4", "space_group": "I4_1/a", "property": "band gap", "method": {"name": "HSE06, without phonons or spin–orbit coupling", "program": "dft", "known_error": "In our tests on 44 magnetic insulators of 3d metals, HSE06 missed the measured gap, mostly an edge of absorption, by 0.7 eV on average, and was usually too wide."}, "notes": ["HSE06's band edges were sought on its k-mesh, at points where the ground state's bands lie at or near their edges, and where its own levels pointed to a narrower gap. So a place that symmetry doesn't fix is usually taken from those bands, and is only rough.", "Coordinates of k are in the reciprocal axes of the conventional cell.", "The remaining notes are on the crystal's structure and ground state.", "A real form can lie above another if it is made at high pressure or temperature. DFT can also misrank two forms, as r²SCAN puts rutile above anatase, and hcp Co above bcc.", "r²SCAN+U can choose the wrong magnetic order, or give one to a crystal that really has none."], "structure": {"origin_choice": 2, "cell": {"a": 6.097, "c": 8.07}, "sites": [["Zn", "4a", 0, 0.25, 0.125], ["Mn", "8d", 0, 0, 0.5], ["O", "16f", 0.025, 0.0162, 0.7359]], "relaxed_in": "r²SCAN+U (U = 1.7 eV on Mn)", "starting_structure": "a calculated one from the Materials Project"}, "values": {"band_gap_eV": 2.45, "gap_type": "indirect", "valence_top_at": "near k = (0.1, 0.54, 0.04)", "conduction_bottom_at": "zone-boundary point k = (0, 0, 1)", "least_direct_gap_eV": 2.6, "least_direct_gap_at": "near k = (0.1, 0.14, 0.95)", "sizes_of_the_largest_moments_within_atomic_spheres_μB": {"Mn": 3.32}}, "measured": ["Measured on ZnMn2O4 (spinel, I41/amd): band gap 1.7 eV (p-type)."], "ground_state": {"method": "r²SCAN+U", "program": "dft", "energy_above_hull_meV_per_atom": 19, "band_gap_eV": 1.08, "magnetic_order": "antiferromagnetic"}, "notes_on_the_results": {"notes": ["The remaining notes are on the crystal's structure and ground state.", "The crystal lies 19 meV per atom above another structure of this formula, a measured one (COD 9012842) in space group I4_1/amd."]}, "run_times": {"this_property": ["HSE06 single point with band energies (14 atoms, 4×4×4 k-mesh, bands at 5 k-points, spin-polarised): 50 s on 16 vCPUs (AMD EPYC)."]}}